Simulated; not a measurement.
{"property": "migration barrier of a dopant or an impurity", "host": "Si3N4", "host_structure": "β-phase", "guest": "Br", "defect": "interstitial Br", "charge": -1, "unpaired_electrons": 0, "choice_of_charge": "A rough first look in r²SCAN tried the charges +1 and −1. This one was taken as the lowest of those over part of the gap. It needn't be the stable one at a given Fermi level.", "definition": "The highest point of the lowest path that was found on which the guest can travel without end in at least one direction, counted from the defect's lowest form (a form is a relaxed local minimum), at a fixed charge and spin. As for diffusion in equilibrium, the path needn't pass through that form, though a guest that starts there has to get out of it first. The guest may take a host atom's site while that atom stays beside it (within 3.3 Å for the lowest form, unless the path has a lower one, and about 4.3 Å on the way, or 0.3 Å more in the larger cell). It leaves out the energy to form the defect, and any trapping at others.", "method": "Plane-wave PAW DFT in our DFT code, on the host's r²SCAN lattice, with the supercell fixed and all atoms free. Forms were relaxed from many starts and joined by climbing-image elastic bands, in r²SCAN at 420 eV, in 126 sites with one mean-value k-point. The search then went on from its low forms and hops in 280 sites with the Γ point. In all it took 46 relaxations and 9 bands in r²SCAN. r²SCAN's barrier is from single points on the deciding structures, at 520 eV with one mean-value k-point. HSE06's adds to each of those the change from r²SCAN to HSE06 in the 126-site cell, where both relaxed the forms and the bands. HSE06 had no search of its own. The barrier has no spin polarisation. Single points at 420 eV, with the searches' k-points, then tested the lowest form and the highest saddle against r²SCAN's triplet and, if that lay under 2.5 eV above, against a start with opposite spins. Warnings about magnetism can come from those. A charged cell has a uniform background, and no correction, which would nearly cancel in a barrier. There is no zero-point, thermal, spin–orbit or added dispersion term.", "known_errors": "Against measured barriers of interstitials, r²SCAN missed 13 in covalent semiconductors, mostly silicon, by 0.11 eV on average (at worst 0.75 too low); 5 of H, Li and He in TiO₂, SnO₂ and In₂O₃ by 0.42 eV on average (at worst 1.15 too low); and 10 loosely measured ones, most in nitrides, by 0.43 eV on average (at worst 1.15 too low). HSE06 did about as well. None was of a halogen or in HfO₂, ZrO₂ or Al₂O₃, and a measured barrier can include trapping or be along a harder direction. The search can miss a lower form or path. A second one, with other random starts and twice the effort, moved 3 of 97 barriers by over 0.1 eV. VASP, on the same structures, came within 0.02 eV of 18 r²SCAN barriers of closed-shell defects in hosts with a gap, on average, and 0.11 at worst.", "migration_barrier_eV": {"r2SCAN": 0.03, "HSE06": 0.02}, "r2SCAN_barrier_is_for_travel": "along [0 0 1]", "directions": {"about": "These are r²SCAN's as relaxed, and those by extent count from form A. Directions and planes are in the conventional cell, and stand for their equivalents, which together may span more dimensions than one path does. All but the lowest had a lighter search, and so are upper bounds.", "r2SCAN_barriers_by_extent_of_travel_eV": {"along [0 0 1]": 0.03}}, "path": {"about": "Structures and energies here are r²SCAN's as relaxed, before the final single points, and energies count from form A. A letter stands for all of a form's copies by symmetry, and a hop may be taken either way. Up to five of the lowest forms are listed, with those on the path. Other atoms than those named may lie well off their sites.", "forms": {"A": {"r2SCAN_energy_eV": 0.0, "is": "Br between the sites. Nearest to the guest are 3 Si at 2.66 Å, 3 N at 2.67 Å, 6 N at 2.91 to 2.93 Å and at least 6 Si at 3.08 to 3.10 Å."}, "B": {"r2SCAN_energy_eV": 7.76, "is": "Br 0.8 Å from a site of N, with a displaced N atom 2.6 Å from it. Nearest to the guest are 3 Si at 2.17 to 2.42 Å, 1 N at 2.44 Å, 3 N at 2.64 to 2.68 Å and 1 Si at 2.69 Å."}, "C": {"r2SCAN_energy_eV": 8.24, "is": "Br between the sites, with a displaced N atom 2.6 Å from it. Nearest to the guest are 2 Si at 2.19 Å, 2 N at 2.35 Å, 1 N at 2.59 Å and 2 Si at 2.69 Å."}}, "hops": [{"hop": 1, "between": ["A", "A"], "largest_moves": "Br by 1.5 Å", "r2SCAN_energies_along_it_eV": [0.0, 0.02, 0.03, 0.02, 0.0], "is_the_highest": true}], "a_sequence_of_hops_that_repeats": [1], "at_the_highest_saddle": "Nearest to the guest are 6 N at 2.75 Å, 6 Si at 2.79 Å and at least 6 N at 3.23 to 3.24 Å."}, "r2SCAN_as_relaxed_by_sites_in_the_supercell_eV": {"126": 0.04, "280": 0.03, "126, for the larger cell's form and saddle": 0.04}, "structures": {"about": "The cells are the host's r²SCAN ones. The atoms are those within 4.5 Å of the guest, in Å from it, as r²SCAN relaxed them. The saddle needn't lie beside the lowest form.", "space_group": "P6_3/m (176)", "conventional_cell_ang": [[7.605, 0.0, 0.0], [-3.803, 6.587, 0.0], [0.0, 0.0, 2.906]], "supercell_ang": [[0.0, 0.0, 14.528], [15.211, 0.0, 0.0], [-7.606, 13.173, 0.0]], "lowest_form": ["Br 0.00 0.00 0.00", "Si -2.40 1.15 -0.02", "Si 0.21 -2.65 -0.02", "Si 2.20 1.51 -0.02", "N -1.51 -2.20 -0.02", "N -1.15 2.41 -0.02", "N 2.67 -0.21 -0.02", "N -2.52 0.18 1.44", "N 1.42 2.09 1.44", "N 1.10 -2.28 1.44", "N 1.10 -2.27 -1.48", "N -2.51 0.19 -1.48", "N 1.42 2.08 -1.48", "Si -2.25 -1.55 1.42", "Si -0.22 2.72 1.42", "Si 2.47 -1.17 1.42", "Si -2.25 -1.55 -1.47", "Si -0.22 2.72 -1.47", "Si 2.47 -1.17 -1.47", "N -1.36 -1.97 2.87", "N -1.02 2.17 2.87", "N 2.39 -0.20 2.87", "N -1.02 2.17 -2.91", "N -1.37 -1.97 -2.91", "N 2.39 -0.20 -2.91", "Si -2.44 1.15 2.87", "Si 0.23 -2.69 2.87", "Si 2.22 1.54 2.87", "Si -2.44 1.15 -2.91", "Si 0.23 -2.69 -2.91", "Si 2.22 1.54 -2.91", "N -3.81 2.19 -0.02", "N 0.01 -4.39 -0.02", "N 3.80 2.20 -0.02"], "highest_saddle": ["Br 0.00 0.00 0.00", "N -2.64 0.20 0.74", "N 1.49 2.19 0.74", "N -1.15 2.38 -0.74", "N -1.49 -2.19 -0.74", "N 2.64 -0.20 -0.74", "N 1.15 -2.38 0.74", "Si 2.23 1.53 -0.71", "Si -2.44 1.17 -0.71", "Si -0.21 2.69 0.71", "Si 2.44 -1.17 0.71", "Si 0.21 -2.69 -0.71", "Si -2.23 -1.53 0.71", "N -2.40 0.19 -2.16", "N 1.37 1.98 -2.16", "N -1.03 2.17 2.16", "N 1.03 -2.17 -2.16", "N 2.40 -0.19 2.16", "N -1.37 -1.98 2.16", "Si -0.23 2.71 -2.17", "Si 2.46 -1.16 -2.17", "Si -2.23 -1.55 -2.17", "Si 2.23 1.55 2.17", "Si -2.46 1.16 2.17", "Si 0.23 -2.71 2.17", "N -1.02 2.18 -3.63", "N 2.40 -0.21 -3.63", "N -1.38 -1.97 -3.63", "N 1.38 1.97 3.63", "N -2.40 0.21 3.63", "N 1.02 -2.18 3.63", "N 3.82 2.21 -0.74", "N -3.83 2.21 -0.74", "N 0.00 4.42 0.74", "N 3.82 -2.21 0.74", "N 0.00 -4.42 -0.74", "N -3.82 -2.21 0.74", "Si 2.20 1.52 -3.62", "Si -2.42 1.15 -3.62", "Si -0.21 2.67 3.62", "Si 0.21 -2.67 -3.62", "Si 2.42 -1.15 3.62", "Si -2.20 -1.52 3.62"]}, "warnings_in_any_run_including_those_set_aside": {"cutoff_below_recommended": "The cutoff of 420 eV is below the recommended 500 eV."}, "run_times": ["a first look at one charge, with several r²SCAN relaxations side by side, in our DFT code (127 atoms): 208 s on 16 vCPUs (AMD EPYC).", "a stretch of the search, which is many r²SCAN relaxations and elastic bands, in our DFT code, 2 runs (127 to 281 atoms): 777 to 1,106 s each on 16 vCPUs (AMD EPYC).", "r²SCAN single point, in our DFT code, 2 runs (127 atoms): 38 to 46 s each on 16 vCPUs (AMD EPYC).", "r²SCAN single point, at the higher cutoff and on the finer mesh, in our DFT code, 2 runs (281 atoms): 61 s each on 16 vCPUs (AMD EPYC).", "relaxations in r²SCAN and then in HSE06, in our DFT code (127 atoms): 91 s on 16 vCPUs (AMD EPYC).", "elastic bands in r²SCAN and then in HSE06, with their ends' relaxations, in our DFT code (127 atoms): 311 s on 16 vCPUs (AMD EPYC).", "HSE06 single point, in our DFT code (127 atoms): 78 s on 16 vCPUs (AMD EPYC).", "r²SCAN single points that test a closed shell against spin-polarised states, in our DFT code, 3 runs (127 to 281 atoms): 76 to 217 s each on 16 vCPUs (AMD EPYC)."]}